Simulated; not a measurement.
{"formula": "SrRu2AsP", "space_group": "I4mm", "property": "relaxed structure and formation energy", "method": {"name": "r²SCAN", "program": "dft", "known_error": "On compounds other than oxides and halides in our tests, it missed measured formation enthalpies by 0.06 eV per atom and volumes by 1.6% on average. Its competing phases and elements may have used any of our builds. Put on one zero, their energies agreed within 0.13 meV per atom in nine of ten, but about one magnetic run in fifty ended in another state."}, "notes": ["A learned potential took the relaxation's first steps, and DFT finished it. No distortion of lower symmetry was looked for, except any that an order of spins or orbitals brings, so the crystal may be unstable against one.", "The hull is built from a list of measured and predicted phases of these elements, in the same method. Most of those were relaxed by a learned potential and then loosely by DFT, which in a few left the potential's cell as it was.", "In our tests the cohesive energies of 22 transition metals missed by 0.4 eV per atom on average, and a compound carries its elements' errors in proportion.", "The states at the Fermi level are averaged over about 0.1 eV.", "Our list of phases has no other structure of this formula, so none was compared."], "values": {"formation_energy_eV_per_atom": -0.91, "energy_above_hull_meV_per_atom": 0, "cohesive_energy_eV_per_atom": 5.04, "band_gap_eV": 0.0, "states_at_fermi_level_per_eV_per_atom": 0.33, "unenhanced_sommerfeld_coefficient_mJ_per_K2_per_mol_of_atoms": 0.77, "density_g_per_cm3": 6.88, "volume_Å3_per_atom": 19.11, "magnetic_order": "none", "dimensions_of_bonding": 3, "is_polar": true, "nearest_neighbours_Å": {"Ru–P": 2.3, "Ru–As": 2.42, "Sr–As": 3.32}, "neighbours": {"Sr": "4 As at 3.32 Å and 4 P at 3.36 Å [SrAs₄P₄ cube; 1 more P at 4.00 Å]", "Ru": "2 P at 2.30 Å, 2 As at 2.42 Å and 4 Ru at 2.89 Å [RuP₂As₂ tetrahedron, angles 104 to 125°]", "As": "4 Ru at 2.42 Å and 4 Sr at 3.32 Å", "P": "4 Ru at 2.30 Å and 4 Sr at 3.36 Å"}, "shortest_distances_of_other_pairs_Å": {"Sr–Ru": 3.45}, "lowest_mixture_of_other_formulas": [{"formula": "SrRu2As2", "space_group": "I4/mmm", "share_of_atoms": 0.5, "formation_energy_eV_per_atom": -0.769, "structure_is_from": "the Materials Project"}, {"formula": "SrRu2P2", "space_group": "I4/mmm", "share_of_atoms": 0.5, "formation_energy_eV_per_atom": -1.045, "structure_is_from": "the Materials Project"}], "energy_above_that_mixture_meV_per_atom": -3}, "structure": {"cell": {"a": 4.09, "c": 11.423}, "sites": [["Sr", "2a", 0, 0, 0], ["Ru", "4b", 0, 0.5, 0.2428], ["As", "2a", 0, 0, 0.3565], ["P", "2a", 0, 0, 0.6501]], "relaxed_in": "r²SCAN", "before_relaxation": {"source": "a calculated one from the Open Quantum Materials Database", "space_group": "I4mm", "cell": {"a": 4.138, "c": 11.219}, "sites": [["Sr", "2a", 0, 0, 0], ["Ru", "4b", 0, 0.5, 0.2432], ["As", "2a", 0, 0, 0.3603], ["P", "2a", 0, 0, 0.6475]]}}, "notes_on_the_results": {"notes": ["Through its 4 As and 4 P, Sr shares faces with 4 Sr, edges with 4 Sr and 8 Ru, and corners with 16 Ru. Through its 2 As and 2 P, Ru shares edges with 4 Sr and 4 Ru, and corners with 8 Sr and 4 Ru (Ru–P/As–Ru 115 to 125°).", "The formation energy is relative to fcc Sr (ferromagnetic in r²SCAN, unlike the real metal; the moments lower that metal by about 8 meV per Sr atom), hcp Ru, black As (not its usual form) and black P (measured enthalpies usually start from red P or else from white P, which lies higher).", "The relaxed crystal is itself among the listed phases, one from OQMD.", "No lower state came from starting with parallel spins."]}, "run_times": {"relaxation_and_ground_state": ["The learned potential PET-MAD, first guess at the structure, which DFT may not use (5 atoms): 9 s on 4 vCPUs (AMD EPYC).", "r²SCAN single point, 5 runs (5 atoms): from 6 s (400 k-points, light settings) to 13 s (400 k-points, spin-polarised, light settings) on 4 vCPUs (AMD EPYC), summing to 52 s.", "r²SCAN relaxation, 2 runs (5 atoms, 5 steps): 12 s (400 k-points) and 18 s (864 k-points) on 4 vCPUs (AMD EPYC).", "r²SCAN single point with band energies (5 atoms, 512 k-points, bands at 187 k-points): 22 s on 4 vCPUs (AMD EPYC).", "Together these used 7.5 vCPU-minutes."]}}